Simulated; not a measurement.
{"formula": "Cu2In2Te3S", "space_group": "C2", "property": "point defect", "of": {"defect": "Sn on In's site"}, "method": {"name": "DD-RSH-CAM supercell at one k-point, with the atoms held where r²SCAN+rVV10 left them after a search in PBEsol, and corrected for its size", "program": "VASP 6.6.1, with our DFT code for the band gap and the permittivities, and pydefect 0.10.1 for the correction", "known_error": "Seventeen donors' levels were 0.19 eV from measured ones on average, but the six deeper than 0.1 eV were 0.4 off and the worst 1.7."}, "notes": ["Those differ slightly, which adds to the error of any difference between the runs, and can by itself fail a check.", "Charges from +1 to −1 were calculated, in a supercell of 48 atoms whose images lie 11.3 Å apart. There, at one mean-value k-point, away from Γ, VASP relaxed eleven defect structures with PBEsol, and then, with r²SCAN+rVV10, the best at each charge that the defect held. A relaxation stops, often at its first step in the second functional, once it is predicted to gain under 4 meV more in the first or 8 meV in the second, and that gain is counted. One that runs out of steps may have up to 50 meV left. The size correction (after Kumagai and Oba) uses a static permittivity of 12.5 to 13.7 by axis, from our DFT code's perturbation theory with r²SCAN. That functional gives this crystal a direct gap of only 0.45 eV, so the permittivity is a rough one, from a coarse k-mesh that avoids the points of high symmetry.", "Only the nearest neighbours are listed, so longer bonds may be left out.", "The remaining notes are on the crystal's structure and ground state.", "r²SCAN+rVV10 puts Cu's and Ag's filled d levels too high, so such a compound's gap is typically 0.6 to 1.1 eV too narrow, and can close.", "With spin–orbit coupling a gap in r²SCAN+rVV10 is usually too narrow, so it needn't be nearer the real one than the gap without."], "caution": "Some of these results are doubtful; see the notes after them.", "values": {"host_band_gap_eV": 1.24, "stable_charges": [1, 0, -1], "transition_levels": [{"charges": "+1/0", "above_valence_band_eV": 0.91, "below_conduction_band_eV": 0.34}, {"charges": "0/-1", "above_valence_band_eV": 1.02, "below_conduction_band_eV": 0.23}]}, "structure": {"cell": {"a": 13.473, "b": 6.014, "c": 6.04, "beta": 116.6}, "sites": [["Cu", "4c", 0.1131, 0, 0.8351], ["In", "4c", 0.1203, 0.4564, 0.3844], ["Te", "2a", 0, 0.759, 0], ["Te", "4c", 0.2492, 0.7257, 0.7884], ["S", "2b", 0, 0.2036, 0.5]], "relaxed_in": "r²SCAN+rVV10", "starting_structure": "a calculated one from the Open Quantum Materials Database"}, "ground_state": {"method": "r²SCAN+rVV10", "program": "our DFT code", "energy_above_hull_meV_per_atom": 20, "magnetic_order": "none"}, "notes_on_the_results": {"notes": ["VASP then ran DD-RSH-CAM on three of the defect's structures and on the perfect cell, with the atoms held. Those are the states that were stable in r²SCAN or might become so, and the hybrid hasn't tested any other charge. The valence-band top is the perfect cell's highest level, moved by r²SCAN's step from its k-point to the true top, and the gap of 1.2 eV is DD-RSH-CAM's by our DFT code. These values leave out spin–orbit coupling, which narrows the ground state's gap by 0.12 eV. DD-RSH-CAM's share of exact exchange falls from 100% at short range to 9% at long range, which is the inverse of the crystal's electronic permittivity, and is half way between at 0.4 Å. In our tests DD-RSH-CAM gives Cu₂O its measured gap, but makes those of CuCl, CuBr and CuI 0.5 to 0.8 eV too wide.", "As the Fermi level rises through the gap, the defect's charge goes from +1 to 0, then −1. (+1/0) lies 0.91 eV above the valence-band top and 0.34 eV below the conduction-band bottom. (0/−1) lies 1.02 eV above the valence-band top and 0.23 eV below the conduction-band bottom.", "Counting from the valence-band top, the study from r²SCAN+rVV10's energies, in HSE06's gap of 1.0 eV, has (+1/0) at 0.69 eV; (0/−1) at 0.84 eV. That puts (+1/0) 0.30 eV and (0/−1) 0.15 eV below HSE06's conduction-band bottom.", "At a charge of +1, it has 1 S at 2.51 Å and 3 Te at 2.80 to 2.82 Å, where In had 1 S at 2.54 Å and 3 Te at 2.78 to 2.82 Å. At a charge of 0, with one unpaired electron and 82% of the atoms' spin on one Sn, one S and three Te, it has 1 S at 2.65 Å and 3 Te at 2.89 to 2.91 Å, where In had 1 S at 2.54 Å and 3 Te at 2.78 to 2.82 Å. At a charge of −1, it has 1 S at 2.90 Å and 3 Te at 2.97 to 3.03 Å, where In had 1 S at 2.54 Å and 3 Te at 2.78 to 2.82 Å, and lies 0.5 Å off the site, and one S atom has moved 0.8 Å away from the defect's site.", "Not every starting structure settled in the search for a distortion that traps an electron at a charge of +1, so a lower state at a charge of 0 may have been missed.", "The charge 0 is stable by only 0.05 eV, which is within this method's error, so it may not be stable at all."]}, "run_times": {"this_property": ["Our DFT code, r²SCAN DFPT permittivity and Born charges with their ground state (8 atoms, 200 k-points, further k-points of its own for the field's response): 7 s on one H100 GPU.", "Our DFT code, RPA@r²SCAN dielectric matrix at one q-point with its ground state (8 atoms, 4 k-points, 913 empty bands, 150 eV screening cutoff): 24 s on 16 vCPUs (AMD EPYC).", "Our DFT code, DD-RSH-CAM single point (8 atoms, 75 k-points): 2.3 min on 16 vCPUs (Intel Xeon).", "Our DFT code, DD-RSH-CAM's screened stand-in single point with band energies (8 atoms, 75 k-points, bands at 1 k-point): 2.1 min on 16 vCPUs (AMD EPYC).", "Our DFT code, r²SCAN single point, 2 runs (8 atoms): 14 s (50 k-points) and 20 s (200 k-points) on 4 vCPUs.", "Our DFT code, r²SCAN single point with band energies, 3 runs (8 atoms): from 10 s (5×5×5 k-mesh, bands at 4 k-points) to 40 s (96 k-points, bands at 194 k-points) on 4 vCPUs, summing to 67 s.", "Our DFT code, HSE06 single point with band energies (8 atoms, 75 k-points, bands at 1 k-point): 2.0 min on 16 vCPUs (Intel Xeon).", "Our DFT code, HSE06 single point (8 atoms, 75 k-points): 62 s on 16 vCPUs (AMD EPYC).", "Our DFT code, r²SCAN DFPT permittivity and Born charges with their ground state (8 atoms, 48 k-points): 6.6 min on 4 vCPUs (AMD EPYC 9R45).", "Our DFT code, r²SCAN DFPT Γ-point phonons with their ground state (8 atoms, 48 k-points): 29 min on 4 vCPUs (AMD EPYC 9R45).", "pydefect, finite-size charge corrections, 12 runs: 2 to 3 s each on 4 vCPUs (AMD EPYC), summing to 25 s.", "Its runs, timed or not, include those on the perfect crystal, and the semilocal search for the defect's structures."]}}